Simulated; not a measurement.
{"formula": "Pb2Sb2Te5", "space_group": "P-3m1", "property": "effective masses", "method": {"name": "r²SCAN+rVV10 without spin–orbit coupling or phonons, as the bare bands' conductivity masses, averaged over each edge's carriers at 300 K", "program": "Our DFT code and BoltzTraP2 26.3.1", "known_error": "In our tests on two lead chalcogenides, of whose gaps spin–orbit coupling takes much, masses without it were about four times the measured ones or more."}, "notes": ["A carrier's mass is the harmonic mean over directions.", "The distance to the next band is the least at one k-point, among the states within 0.1 eV of the edge.", "The remaining notes are on the crystal's structure and ground state.", "Without spin–orbit coupling, the gap in r²SCAN+rVV10 of a compound of Pb, Bi or Po can be far wider than the real one, as it is in PbTe and Bi₂Te₃.", "With spin–orbit coupling a gap in r²SCAN+rVV10 is usually too narrow, so it needn't be nearer the real one than the gap without."], "caution": "Some of these results are doubtful; see the notes after them.", "structure": {"cell": {"a": 4.412, "c": 17.816}, "sites": [["Pb", "2d", "1/3", "2/3", 0.1106], ["Sb", "2c", 0, 0, 0.3288], ["Te", "1a", 0, 0, 0], ["Te", "2d", "1/3", "2/3", 0.4193], ["Te", "2d", "1/3", "2/3", 0.7796]], "relaxed_in": "r²SCAN+rVV10", "starting_structure": "a calculated one, made by putting other elements into a structure from the Materials Project or the Crystallography Open Database and relaxing it with the learned potential PET-OMat"}, "values": {"electron_mass_mₑ": 0.28, "electron_masses_by_direction_mₑ": {"in the ab plane": 0.22, "along c": 0.69}, "electron_density_of_states_mass_mₑ": 0.42, "effective_density_of_conduction_states_at_300_K_per_cm3": 6.8e+18, "conduction_bottom_at": "Γ", "distance_to_the_next_conduction_band_eV": 0.17, "hole_mass_mₑ": 0.18, "hole_masses_by_direction_mₑ": {"in the ab plane": 0.13, "along c": 0.7}, "hole_density_of_states_mass_mₑ": 0.19, "effective_density_of_valence_states_at_300_K_per_cm3": 2e+18, "valence_top_at": "Γ", "distance_to_the_next_valence_band_eV": 0.45}, "ground_state": {"method": "r²SCAN+rVV10", "program": "our DFT code", "energy_above_hull_meV_per_atom": 10, "magnetic_order": "none"}, "repeats": [{"of": "a calculation of effective masses", "report": ["Carrier masses, on the structure that our DFT code relaxed, by BoltzTraP2 on VASP's bands in r²SCAN+rVV10 without spin–orbit coupling, whose gap is 0.54 eV. They are averaged over the carriers in all of a band edge's valleys at 300 K, with one relaxation time.", "Electrons, whose edge lies at Γ: 0.22 mₑ in the ab plane and 0.69 along c, with a harmonic mean of 0.28. Their density-of-states mass, with all bands and valleys, is 0.42 mₑ. At the edge's own wavevector, the next band lies 0.25 eV higher. Among the states within 0.1 eV of the edge, that vertical distance falls to about 0.17 eV.", "Holes, whose edge lies at Γ: 0.13 mₑ in the ab plane and 0.75 along c, with a harmonic mean of 0.19. Their density-of-states mass, with all bands and valleys, is 0.19 mₑ. At the edge's own wavevector, the next band lies 0.67 eV lower. Among the states within 0.1 eV of the edge, that vertical distance falls to about 0.42 eV.", "Each run chooses its own uniform k-mesh, which here has 225 points, so part of any difference from another run may be the mesh's."], "run_times": {"this_calculation": ["BoltzTraP2, band interpolation and Boltzmann transport (9 atoms, 6 bands, 662 irreducible k-points): 20 s on 4 vCPUs (AMD EPYC)."]}}], "notes_on_the_results": {"notes": ["Spin–orbit coupling, which is left out, takes much of HSE06's gap, so the real masses may be far from these, and even several times lighter.", "Spin–orbit coupling may invert these bands, which would make these masses false."]}, "run_times": {"this_property": ["Our DFT code, r²SCAN+rVV10 single point with band energies (9 atoms, 98 k-points, bands at 27 k-points): 18 s on 4 vCPUs (Intel Xeon).", "Our DFT code, r²SCAN+rVV10 single point with band energies, 5 runs (9 atoms, 98 k-points): from 10 s (bands at 259 k-points) to 24 s (bands at 320 k-points) on 16 vCPUs, summing to 87 s.", "BoltzTraP2, band interpolation and Boltzmann transport (9 atoms, 6 bands, 655 irreducible k-points): 20 s on 4 vCPUs (AMD EPYC).", "Together these used 26 vCPU-minutes."]}}